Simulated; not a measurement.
{"formula": "Sr2Mg3Au4Al", "space_group": "P-4m2", "property": "Mössbauer parameters", "of": {"nucleus": "197Au"}, "method": {"name": "r²SCAN", "program": "dft", "known_error": "Those of linear gold(I) were 11 to 38% too small, and those of square-planar gold(III) up to 1.9 mm/s off, most of all where the measured one is near zero."}, "notes": ["Spin–orbit coupling is left out, which can move the gradients at and beside Au. In our tests it moved some heavy elements' by next to nothing, and Bi's in Bi₂Se₃ by over half.", "The line was fitted to shifts from −1.47 to +2.45 mm/s, so one outside that range may be further off."], "values": {"sites": {"Au1": {"isomer_shift_mm_per_s": null, "quadrupole_splitting_mm_per_s": 2.04, "Vzz_1e21_V_per_m2": 19.3, "asymmetry": 0, "Vzz_axis": "along c"}, "Au2": {"isomer_shift_mm_per_s": null, "quadrupole_splitting_mm_per_s": 1.37, "Vzz_1e21_V_per_m2": 12.9, "asymmetry": 0, "Vzz_axis": "along c"}, "Au3": {"isomer_shift_mm_per_s": null, "quadrupole_splitting_mm_per_s": -1.8, "Vzz_1e21_V_per_m2": -16.6, "asymmetry": 0.33, "Vzz_axis": "at right angles to c"}}}, "structure": {"cell": {"a": 4.773, "c": 10.166}, "sites": [["Sr", "2g", 0, 0.5, 0.2581], ["Mg", "1a", 0, 0, 0], ["Mg", "2g", 0, 0.5, 0.6232], ["Au", "1c", 0.5, 0.5, 0.5], ["Au", "1d", 0, 0, 0.5], ["Au", "2g", 0, 0.5, 0.8841], ["Al", "1b", 0.5, 0.5, 0]], "relaxed_in": "r²SCAN", "starting_structure": "a calculated one from the Alexandria database"}, "ground_state": {"method": "r²SCAN", "program": "dft", "energy_above_hull_meV_per_atom": 47, "magnetic_order": "none"}, "notes_on_the_results": {"notes": ["The parameters are for atoms at rest. Velocities are for the γ ray of 77.3 keV. The splitting has the sign of eQVzz, for the ground level's tabulated quadrupole moment Q of +547 mb (Stone, IAEA, INDC(NDS)-0833, 2021). A site's number counts its element's sites in the structure's order.", "At Au1 the isomer shift comes out as +6.14 mm/s.", "At Au2 the isomer shift comes out as +6.01 mm/s.", "At Au3 the isomer shift comes out as +5.81 mm/s.", "By Löwdin's projections in the DFT code, Au1's d orbitals hold 9.80 electrons, and dxy + dx²−y² − (dxz + dyz)/2 − dz² is 0.00, with z along the axis of Vzz; Au2's d orbitals hold 9.80 electrons, and dxy + dx²−y² − (dxz + dyz)/2 − dz² is +0.01, with z along the axis of Vzz; Au3's d orbitals hold 9.72 electrons, and dxy + dx²−y² − (dxz + dyz)/2 − dz² is +0.06, with z along the axis of Vzz. These counts move charge from anions to cations, so they compare only between sites with like neighbours, and to about 0.03 electron. A positive imbalance makes Vzz more positive, but uneven p orbitals, which aren't counted, often outweigh it.", "The isomer shift is against a source in Pt, from the density at the nucleus by a straight line that is fitted to the measured shifts of 12 sites. It misses those by nearly a fifth of their range, so the shift isn't given as a value."]}, "run_times": {"this_property": ["r²SCAN single point with electric field gradients (10 atoms, 1,690 k-points): 2.1 min on 4 vCPUs (Intel Xeon).", "r²SCAN single point with electric field gradients on a coarser k-mesh as a check (10 atoms, 784 k-points): 1.9 min on 4 vCPUs (Intel Xeon).", "r²SCAN single point (10 atoms, 384 k-points): 65 s on 4 vCPUs (Intel Xeon).", "Together these used 21 vCPU-minutes."]}}